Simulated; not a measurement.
{"reaction": "Cu(OtBu) → Cu + OtBu", "what": "Loss of OtBu from (tert-butoxo)copper as a radical, in the gas", "ligands": {"OtBu": "tert-butoxo"}, "about": "Each species is calculated as one uncharged molecule in vacuum, in its lowest form found, whatever its form in a real solid, liquid or vapour. Molecules are chosen to fill series, and some have never been made.", "series": ["Loss of OtBu from M(OtBu) as a radical, in the gas", "Loss of X from CuX as a radical, in the gas"], "method": {"program": "The DFT code, in Gaussian basis sets, with all electrons and scalar relativity (X2C).", "structures": "Shapes, conformers and spins were searched with the learned potential OrbMol-v2. The lowest few of each spin were then relaxed in PBE0-D3(BJ), which also gave the harmonic vibrations. That used x2c-TZVPPall on C and H, and the energies' basis on other atoms.", "energies": "Single points on those structures, each with a search for lower electronic states, in x2c-TZVPPall (quadruple zeta from K on) with added diffuse functions, and with no counterpoise correction. Open shells are unrestricted, and so is a singlet where that lowers it. Each species has the spin that is lowest in ωB97M-V, which is the main method. ωB97M(2) is a double hybrid. Its second-order term can fail badly for a partly filled d shell, above all in the first row.", "CCSD(T)": "On restricted Hartree–Fock orbitals, in x2c-TZVPPall, plus MP2's change on going to x2c-QZVPPall with added diffuse functions. Hf to Hg instead have cc-pwCVTZ-PP and cc-pwCVQZ-PP, with core potentials. The valence is correlated, with any shells just under it, and the rest is frozen. It isn't extrapolated to a complete basis. Where CCSD(T)'s reference wasn't Hartree–Fock's lowest determinant, both runs of MP2 kept that reference, by maximum overlap. ", "thermal_terms": "An ideal gas at 1 bar, of rigid rotors with PBE0-D3(BJ)'s unscaled harmonic vibrations. The entropy of modes under about 100 cm⁻¹ is damped by Grimme's formula. Only one conformer counts, so entropies and free energies of floppy molecules are rough. All the methods share these terms, and the spin–orbit shift.", "charges_and_bond_orders": "Intrinsic charges and spin populations come from the DFT code's own form of intrinsic atomic orbitals, and bond orders are Wiberg–Mayer indices in similar orbitals.", "spin_orbit_coupling": "Only degenerate radicals' first-order lowering is counted, from their PBE0 orbitals, or for a free atom from the DFT code's built-in PBE atom."}, "check_against_measurements": "This reaction counts as unchecked, as the check had too few cases like it. On 30 measured transition metals' bond enthalpies (nearly all to F, Cl or methyl, and none of them to Zr or Hf), ωB97M-V is off by a mean of 18 kJ/mol (4.8%), and passes the marks that were set beforehand.", "check_of_the_search": "Of 139 random reactions that were searched again, with 2.5 times the effort and other random starts, 0 of 263 species and 2 of 32 saddles came out over 4 kJ/mol lower. The largest fall in a barrier was 41 kJ/mol (13%). The reaction enthalpies moved by a mean of 0.1 kJ/mol (0.04%). That leaves out 1 whose repeat hadn't ended.", "doubts": ["Some of these results are doubtful; see the notes after them."], "products_less_reactants": {"enthalpy_at_298_K_kJ_per_mol": {"ωB97M-V": 259.1, "PBE0-D3(BJ)": 236.6, "r²SCAN-D4": 260.0, "ωB97M(2)": 271.3, "CCSD(T)": 282.5}, "agreement": "The 5 values agree on its sign. They span 46 kJ/mol, or 18% of ωB97M-V's.", "its_parts_kJ_per_mol": {"ωB97M-V electronic energy": 262.8, "spin–orbit shift": -0.8, "PBE0-D3(BJ) zero-point energy": -5.8, "heating to 298 K": 2.9}, "PBE0-D3(BJ)_entropy_at_298_K_J_per_mol_K": 125, "ωB97M-V_Gibbs_energy_at_1_bar_kJ_per_mol": {"298 K": 222, "500 K": 195, "700 K": 169}, "D3(BJ)_dispersion's_part_of_PBE0's_value_kJ_per_mol": 7.9}, "the_broken_bond_in_PBE0-D3(BJ)": {"ligand": "OtBu", "distances_Å": {"Cu–O": 1.772}, "bond_order": 0.68, "relaxed_force_constant_N_per_m": 282, "ligand's_intrinsic_charge_e": -0.59, "ligand's_Bader_charge_e": -0.56, "electronic_energy_to_part_the_unrelaxed_fragments_kJ_per_mol": 244, "their_relaxation_afterwards_kJ_per_mol": {"the rest": 0, "the ligand": -4}}, "ceilings_on_the_rate": {"method": "A rough ceiling, as no path was searched: the equilibrium constant, times the rate at which the two products would rejoin if every collision of hard spheres 5 Å across did so, and at most kT/h. A barrier to rejoining, a change of spin or the need to line up makes the real rate lower, perhaps by powers of ten. It's the forward rate alone, in the high-pressure limit, so a small molecule at a reactor's pressure can be far slower, and a surface far faster. The rates aren't checked against measurements, and an error of 10 kJ/mol changes one 8-fold at 300 °C. The methods share their entropies, whose error can be tenfold too, and isn't in the spread.", "200 °C": {"log10_of_the_rate_per_s": {"ωB97M-V": -12.1, "PBE0-D3(BJ)": -9.7, "r²SCAN-D4": -12.2, "ωB97M(2)": -13.5, "CCSD(T)": -14.7}, "spread_across_methods_in_powers_of_ten": 5.1, "in_ωB97M-V": {"set_by": "the products' parting", "ΔH_kJ_per_mol": 259, "log10_of_the_prefactor_of_exp(−ΔH/RT)_per_s": 16.5}}, "300 °C": {"log10_of_the_rate_per_s": {"ωB97M-V": -7.1, "PBE0-D3(BJ)": -5.1, "r²SCAN-D4": -7.2, "ωB97M(2)": -8.3, "CCSD(T)": -9.3}, "spread_across_methods_in_powers_of_ten": 4.2, "in_ωB97M-V": {"set_by": "the products' parting", "ΔH_kJ_per_mol": 259, "log10_of_the_prefactor_of_exp(−ΔH/RT)_per_s": 16.5}}, "400 °C": {"log10_of_the_rate_per_s": {"ωB97M-V": -3.6, "PBE0-D3(BJ)": -1.9, "r²SCAN-D4": -3.7, "ωB97M(2)": -4.6, "CCSD(T)": -5.4}, "spread_across_methods_in_powers_of_ten": 3.6, "in_ωB97M-V": {"set_by": "the products' parting", "ΔH_kJ_per_mol": 259, "log10_of_the_prefactor_of_exp(−ΔH/RT)_per_s": 16.5}}}, "species": [{"species": "Cu(OtBu)", "name": "(tert-butoxo)copper", "formula": "C4H9CuO", "spin": "singlet", "spins_tried": ["singlet", "triplet"], "starts_relaxed": {"by the learned potential": 30, "by DFT, until clearly higher": 3}, "in_PBE0-D3(BJ)": {"bonds_to_the_centre": [{"ligand": "OtBu", "count": 1, "distances_Å": {"Cu–O": 1.772}, "bond_order": 0.68, "relaxed_force_constant_N_per_m": 282, "ligand's_intrinsic_charge_e": -0.59}], "centre's_charge_e": {"intrinsic": 0.59, "Bader": 0.56}, "dipole_moment_D": 3.19, "highest_filled_level_eV": -6.35, "orbital_gap_eV": 3.82, "zero_point_energy_kJ_per_mol": 327.0, "entropy_at_298_K_J_per_mol_K": 364, "strongest_harmonic_infrared_bands_[cm⁻¹,km/mol]": [[986, 51], [1220, 99], [3024, 52], [3099, 84], [3130, 65]], "atoms_Å": "Cu 0.000 0.000 0.000; C -1.489 0.787 -2.745; C -0.356 1.646 -2.191; C -0.627 3.118 -2.501; C 0.971 1.225 -2.816; O -0.299 1.557 -0.791; H -1.296 -0.269 -2.529; H -2.432 1.065 -2.273; H -1.592 0.898 -3.827; H -1.567 3.426 -2.041; H -0.689 3.290 -3.577; H 0.173 3.736 -2.091; H 0.969 1.354 -3.902; H 1.166 0.169 -2.600; H 1.786 1.816 -2.395"}}, {"species": "Cu", "name": "copper atom", "formula": "Cu", "spin": "doublet", "⟨S²⟩_in_ωB97M-V": 0.75, "in_PBE0-D3(BJ)": {"centre's_intrinsic_spin_population": 1.0, "dipole_moment_D": 0.0, "highest_filled_level_eV": -5.53, "orbital_gap_eV": 2.73, "zero_point_energy_kJ_per_mol": 0.0, "entropy_at_298_K_J_per_mol_K": 166, "atoms_Å": "Cu 0.000 0.000 0.000"}}, {"species": "OtBu", "name": "tert-butoxyl radical", "formula": "C4H9O", "smiles": "CC(C)(C)[O]", "spin": "doublet", "⟨S²⟩_in_ωB97M-V": 0.754}], "notes_on_the_results": {"doubts": ["The DFT code warned of Cu in CCSD(T) (reference not lowest), so that method's value is less sure."]}, "run_times": ["search over shapes, conformers and spins, with the learned potential OrbMol-v2, 2 runs (14 to 15 atoms): 17 to 44 s each on 4 vCPUs (AMD EPYC, Intel Xeon).", "PBE0-D3(BJ) relaxations and vibrations, in the DFT code (15 atoms): 302 s on 8 vCPUs (AMD EPYC).", "single points in four functionals, with PBE0's charges and bond orders, in the DFT code (15 atoms): 416 s on 8 vCPUs (AMD EPYC).", "PBE0-D3(BJ) relaxations and vibrations, in the DFT code, 2 runs (1 to 14 atoms): 16 to 50 s each on 4 vCPUs (AMD EPYC).", "single points in four functionals, with PBE0's charges and bond orders, in the DFT code, 2 runs (1 to 14 atoms): 23 to 85 s each on 4 vCPUs (AMD EPYC).", "CCSD(T) in a triple-zeta basis, and MP2 in a quadruple-zeta one, in the DFT code, 2 runs (14 to 15 atoms): 158 to 184 s each on 16 vCPUs (AMD EPYC).", "CCSD(T) in a triple-zeta basis, and MP2 in a quadruple-zeta one, in the DFT code, 2 runs (1 atoms): 8 to 10 s each on 4 vCPUs (AMD EPYC).", "PBE0-D3(BJ) single points of the two unrelaxed fragments, in the DFT code (14 atoms): 13 s on 4 vCPUs (AMD EPYC)."]}